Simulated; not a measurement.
{"formula": "Y2Pd12Sn7", "space_group": "P-3", "property": "Mössbauer parameters", "of": {"nucleus": "119Sn"}, "method": {"name": "r²SCAN", "program": "dft", "known_error": "In our tests its isomer shifts missed 27 measured ones by 0.12 mm/s on average, and its splittings were typically a quarter off, and too large for tin(II)."}, "notes": ["The parameters are for atoms at rest. Velocities are for the γ ray of 23.87 keV. The splitting has the sign of eQVzz, for the excited level's tabulated quadrupole moment Q of −132 mb (Stone, IAEA, INDC(NDS)-0833, 2021). A site's number counts its element's sites in the structure's order.", "The isomer shift is against CaSnO₃ or SnO₂, from the density at the nucleus by a straight line that is fitted to the measured shifts of 27 sites. How well it ranks similar crystals hasn't been tested.", "Spin–orbit coupling is left out, which can move the gradients at and beside Sn. In our tests it moved some heavy elements' by next to nothing, and Bi's in Bi₂Se₃ by over half."], "values": {"sites": {"Sn1": {"isomer_shift_mm_per_s": 2.01, "quadrupole_splitting_mm_per_s": -1.84, "Vzz_1e21_V_per_m2": 22.3, "asymmetry": 0, "Vzz_axis": "along c"}, "Sn2": {"isomer_shift_mm_per_s": 1.63, "quadrupole_splitting_mm_per_s": -0.56, "Vzz_1e21_V_per_m2": 6.6, "asymmetry": 0.34, "Vzz_axis": "at 82° to its shortest bond (to Pd)"}}, "mean_isomer_shift_mm_per_s": 1.68}, "structure": {"cell": {"a": 10.865, "c": 3.919}, "sites": [["Y", "2d", "1/3", "2/3", 0.2572], ["Pd", "6g", 0.0681, 0.4442, 0.7465], ["Pd", "6g", 0.1116, 0.2576, 0.2597], ["Sn", "1a", 0, 0, 0], ["Sn", "6g", 0.1166, 0.7075, 0.757]], "relaxed_in": "r²SCAN", "starting_structure": "a guess, made by putting other elements into a known structure and scaling its cell"}, "ground_state": {"method": "r²SCAN", "program": "dft", "energy_above_hull_meV_per_atom": 57, "magnetic_order": "none"}, "notes_on_the_results": {"notes": ["By Löwdin's projections, Sn1's valence shell holds 1.47 s and 2.53 p electrons, of which the p orbital along the axis of Vzz holds 0.73 electrons, and the two across it 0.90 each on average; Sn2's valence shell holds 1.36 s and 2.87 p electrons, of which the p orbital along the axis of Vzz holds 0.91 electrons, and the two across it 0.98 each on average. These counts move charge from anions to cations, so they compare only between sites with like neighbours, and to about 0.03 electron. In our tests an imbalance of under 0.2 electron followed the gradient poorly. In a few test crystals an s electron was worth about +3.6 mm/s of shift, and a p electron −0.4."]}, "run_times": {"this_property": ["r²SCAN single point with electric field gradients, 2 runs (21 atoms): 42 s (468 k-points) and 56 s (325 k-points) on 16 vCPUs (Intel Xeon).", "r²SCAN single point (21 atoms, 325 k-points): 32 s on 16 vCPUs (Intel Xeon).", "Together these used 35 vCPU-minutes."]}}